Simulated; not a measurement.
{"formula": "MgSn3Te4", "space_group": "P4/mmm", "property": "Bader charges", "method": {"name": "r²SCAN+rVV10, with Bader's analysis of the density", "program": "our DFT code", "known_error": "In our tests on over 100 crystals, our DFT code's and VASP's mean charges of an element differed by 0.01 e in the median, and by about 0.3 e at most, in perchlorates, where our DFT code's match a calculation with all the electrons."}, "notes": ["Sites are numbered by element in the order of the structure's list, and are given only where an element's atoms differ by 0.05 e or more.", "A Bader charge is not an oxidation state: in a salt it's usually smaller, and in an alloy it also counts how the atoms share the space.", "Our own script averages the atoms' charges, and gives any maximum of the density on a bond between two like atoms of a non-metal or metalloid to those atoms.", "Electrons between the atoms, as in an electride, count as an atom's unless the density has a maximum there.", "The values leave out spin–orbit coupling."], "values": {"mean_charges_e": {"Mg": 1.62, "Sn": 0.69, "Te": -0.93}, "charges_of_unlike_sites_e": {"Te1": -1.28, "Te2": -0.68, "Te3": -0.87}, "mean_basin_volumes_Å3": {"Mg": 7.7, "Sn": 25.2, "Te": 40.2}}, "structure": {"cell": {"a": 4.432, "c": 12.427}, "sites": [["Mg", "1a", 0, 0, 0], ["Sn", "1b", 0, 0, 0.5], ["Sn", "2h", 0.5, 0.5, 0.2464], ["Te", "1c", 0.5, 0.5, 0], ["Te", "1d", 0.5, 0.5, 0.5], ["Te", "2g", 0, 0, 0.2389]], "relaxed_in": "r²SCAN+rVV10", "starting_structure": "a calculated one from the Alexandria database"}, "ground_state": {"method": "r²SCAN+rVV10", "program": "our DFT code", "energy_above_hull_meV_per_atom": 32, "magnetic_order": "none"}, "run_times": {"this_property": ["Our DFT code, r²SCAN+rVV10 single point with Bader charges (8 atoms, 384 k-points): 25 s on 4 vCPUs (AMD EPYC)."]}}